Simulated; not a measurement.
{"formula": "La2C2Cl", "space_group": "C2/c", "property": "surface energy and work function", "of": {"face": "(0 0 1)", "termination": "half a plane of Cl, with La at 0.64 Å beneath it as cut"}, "method": {"name": "r²SCAN on a slab", "program": "dft", "known_error": "In our r²SCAN tests, work functions were 0.2 eV too low on average and up to 0.7 (37 faces of 16 crystals), and five elements' mean surface energies within 21% of measurement; compounds' are untested."}, "notes": ["The surface stress is rough: in our test on one face of a metal, it went from 0.8 to 1.9 N/m with the mesh and the thickness.", "The cut leaves half of one plane on each side, and a face that ends in a whole plane can have very different values.", "The slab is bare and stoichiometric. A learned potential (PET-OMat) chose its cut and starting positions, from which r²SCAN relaxed it. A reconstruction may have been missed, and no other thickness was tried."], "values": {"surface_energy_J_per_m2": 0.98, "work_function_eV": 2.44, "tensile_surface_stress_averaged_over_directions_N_per_m": 0.6, "outer_atoms_move_out_from_slab_middle_A": {"Cl": -0.1}}, "structure": {"cell": {"a": 14.952, "b": 4.243, "c": 6.78, "beta": 101.35}, "sites": [["La", "8f", 0.1484, 0.2017, 0.1529], ["C", "8f", 0.2225, 0.3623, 0.5273], ["Cl", "4e", 0, 0.7118, 0.25]], "relaxed_in": "r²SCAN", "starting_structure": "a calculated one from the Materials Project", "slab": {"atoms": 40, "thickness_A": 13.3, "surface_cell": {"a": 4.24, "b": 14.95, "gamma": 90.0}}}, "ground_state": {"method": "r²SCAN", "program": "dft", "energy_above_hull_meV_per_atom": 0, "magnetic_order": "none"}, "notes_on_the_results": {"notes": ["The cut breaks 12.6 La–C (2.62 to 2.65 Å), 12.6 La–La (3.73 to 3.80 Å) and 9.5 La–Cl (3.18 to 3.26 Å) bonds per nm², for the two new faces together.", "Another cut of this face gives 1.0 J/m², as the mean of its two sides."]}, "run_times": {"this_property": ["The learned potential PET-OMat, first guess at the structure, which DFT may not use (10 atoms): 7 s on 4 vCPUs (Intel Xeon).", "The learned potential PET-OMat, screening and relaxations of candidate slabs, 3 runs (at most 112 atoms): from 92 s (1 face) to 6.3 min (15 faces) on 16 vCPUs (AMD EPYC), summing to 9.9 min.", "r²SCAN relaxation in a fixed cell, 5 runs (cell with vacuum, 6 steps): from 41 s (40 atoms, 30 k-points) to 85 s (40 atoms, 27 k-points) on 16 vCPUs (AMD EPYC), summing to 4.8 min.", "r²SCAN single point, 10 runs: from 31 s (10 atoms, 910 k-points) to 86 s (40 atoms, 52 k-points, cell with vacuum) on 16 vCPUs (AMD EPYC), summing to 8.1 min.", "Together these used 6.1 vCPU-hours.", "These runs were for 5 cuts of its faces together."]}}